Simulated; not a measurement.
{"formula": "Sc2NiAs2", "space_group": "P6_3mc", "property": "relaxed structure and formation energy", "method": {"name": "r²SCAN", "program": "dft", "known_error": "On compounds other than oxides and halides in our tests, it missed measured formation enthalpies by 0.06 eV per atom and volumes by 1.6% on average. Its competing phases and elements may have used any of our builds. Put on one zero, their energies agreed within 0.13 meV per atom in nine of ten, but about one magnetic run in fifty ended in another state."}, "notes": ["A learned potential took the relaxation's first steps, and DFT finished it. No distortion of lower symmetry was looked for, except any that an order of spins or orbitals brings, so the crystal may be unstable against one.", "The hull is built from a list of measured and predicted phases of these elements, in the same method. Most of those were relaxed by a learned potential and then loosely by DFT, which in a few left the potential's cell as it was.", "In our tests the cohesive energies of 22 transition metals missed by 0.4 eV per atom on average, and a compound carries its elements' errors in proportion.", "The states at the Fermi level are averaged over about 0.1 eV.", "A label such as Sc1 counts that element's sites, in the structure's order.", "The formation energy is relative to hcp Sc (ferromagnetic in r²SCAN, unlike the real metal; the moments lower that metal by about 40 meV per Sc atom), ferromagnetic fcc Ni and black As (not its usual form)."], "values": {"formation_energy_eV_per_atom": -1.281, "energy_above_hull_meV_per_atom": 10, "cohesive_energy_eV_per_atom": 4.97, "band_gap_eV": 0.0, "states_at_fermi_level_per_eV_per_atom": 0.11, "unenhanced_sommerfeld_coefficient_mJ_per_K2_per_mol_of_atoms": 0.26, "density_g_per_cm3": 5.66, "volume_Å3_per_atom": 17.52, "magnetic_order": "none", "dimensions_of_bonding": 3, "is_polar": true, "nearest_neighbours_Å": {"Ni–As": 2.38, "Sc–Ni": 2.63, "Sc–As": 2.68}, "neighbours": {"Sc1": "3 Ni at 2.63 Å, 6 As (3 at 2.68 and 3 at 2.94 Å) and 1 Sc at 3.39 Å [ScAs₆ octahedron, angles 85 to 96°]", "Sc2": "6 As (3 at 2.79 and 3 at 2.80 Å), 3 Ni at 3.14 Å and 1 Sc at 3.39 Å [ScAs₆ octahedron]", "Ni": "4 As (3 at 2.38 and 1 at 2.62 Å) and 6 Sc (3 at 2.63 and 3 at 3.14 Å) [NiAs₄ tetrahedron, uneven bonds, angles 104 to 114°]", "As1": "1 Ni at 2.62 Å and 6 Sc (3 at 2.68 and 3 at 2.80 Å)", "As2": "3 Ni at 2.38 Å and 6 Sc (3 at 2.79 and 3 at 2.94 Å)"}, "shortest_distances_of_other_pairs_Å": {"Ni–Ni": 3.99}, "lowest_mixture_of_other_formulas": [{"formula": "ScNiAs", "space_group": "Pnma", "share_of_atoms": 0.6, "formation_energy_eV_per_atom": -1.09, "structure_is_by_analogy": true}, {"formula": "ScAs", "space_group": "Fm-3m", "share_of_atoms": 0.4, "formation_energy_eV_per_atom": -1.593, "structure_is_from": "the Materials Project"}], "energy_above_that_mixture_meV_per_atom": 10}, "structure": {"cell": {"a": 3.994, "c": 12.684}, "sites": [["Sc", "2b", "1/3", "2/3", 0], ["Sc", "2b", "1/3", "2/3", 0.2676], ["Ni", "2a", 0, 0, 0.099], ["As", "2a", 0, 0, 0.3924], ["As", "2b", "1/3", "2/3", 0.644]], "relaxed_in": "r²SCAN", "before_relaxation": {"source": "a calculated one, made by putting other elements into a structure from the Materials Project or the Crystallography Open Database and relaxing it with the learned potential PET-OMat", "space_group": "P6_3mc", "cell": {"a": 4.016, "c": 12.702}, "sites": [["Sc", "2b", "1/3", "2/3", 0], ["Sc", "2b", "1/3", "2/3", 0.2674], ["Ni", "2a", 0, 0, 0.1016], ["As", "2a", 0, 0, 0.3919], ["As", "2b", "1/3", "2/3", 0.6449]]}}, "notes_on_the_results": {"notes": ["Through its 6 As, Sc1 shares faces with 1 Sc and 3 Ni, edges with 9 Sc, and corners with 9 Sc (Sc–As–Sc 132 to 176°) and 3 Ni. Through its 6 As, Sc2 shares a face with 1 Sc, edges with 9 Sc and 3 Ni, and corners with 9 Sc (Sc–As–Sc 132 to 176°) and 6 Ni. Through its 4 As, Ni shares faces with 3 Sc, edges with 3 Sc, and corners with 9 Sc and 6 Ni (Ni–As–Ni 114°).", "Another structure of this formula, one from Alexandria in space group P6_3/mmc, lies 23 meV per atom above the crystal.", "No lower state came from starting with parallel spins.", "It has no gap, as the valence and conduction bands overlap, by at least 0.28 eV."]}, "run_times": {"relaxation_and_ground_state": ["r²SCAN single point, 5 runs (10 atoms): from 11 s (243 k-points, light settings) to 24 s (588 k-points) on 4 vCPUs (AMD EPYC), summing to 83 s.", "r²SCAN relaxation (10 atoms, 300 k-points, 5 steps): 10 s on 16 vCPUs (AMD EPYC).", "r²SCAN single point with band energies, 2 runs (10 atoms, 300 k-points): 15 s (bands at 152 k-points) and 19 s (bands at 359 k-points) on 16 vCPUs (AMD EPYC).", "r²SCAN single point with band energies, 2 runs (10 atoms, 300 k-points): 14 s (bands at 15 k-points) and 14 s (bands at 10 k-points) on 4 vCPUs (AMD EPYC).", "Together these used 19 vCPU-minutes."]}}